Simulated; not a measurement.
{"formula": "LaCuS2", "space_group": "P2_1/c", "property": "electric field gradients and quadrupole couplings", "method": {"name": "r²SCAN", "program": "dft", "known_error": "In our tests on 74 crystals, 83 quadrupole couplings of various elements lay typically 10% from the measured ones, and within 25% four times in five, though small ones can be far off."}, "notes": ["The gradients are for atoms at rest. Vzz is the tensor's principal value of largest size. A coupling is the size of eQVzz/h, for the isotope's tabulated quadrupole moment Q (Stone, IAEA, INDC(NDS)-0833, 2021). A site's number counts its element's sites in the structure's order.", "The remaining notes are on the crystal's structure and ground state.", "r²SCAN puts Cu's and Ag's filled d levels too high, so such a compound's gap is typically 0.6 to 1.1 eV too narrow, and can close."], "values": {"sites": {"La": {"Vzz_1e21_V_per_m2": -8.66, "asymmetry": 0.1, "isotope": "139La", "quadrupole_coupling_size_MHz": 43.1, "highest_NQR_line_MHz": 9.23}, "Cu": {"Vzz_1e21_V_per_m2": 2.29, "asymmetry": 0.22, "Vzz_axis": "at 82° to its shortest bond (to S)", "isotope": "63Cu", "quadrupole_coupling_size_MHz": 12.2, "highest_NQR_line_MHz": 6.14}, "S1": {"Vzz_1e21_V_per_m2": 4.92, "asymmetry": 0.6, "isotope": "33S", "quadrupole_coupling_size_MHz": 8.26, "highest_NQR_line_MHz": 4.37}, "S2": {"Vzz_1e21_V_per_m2": 8.46, "asymmetry": 0.36, "isotope": "33S", "quadrupole_coupling_size_MHz": 14.2, "highest_NQR_line_MHz": 7.25}}}, "structure": {"cell": {"a": 6.617, "b": 7.311, "c": 6.929, "beta": 98.06}, "sites": [["La", "4e", 0.1899, 0.0534, 0.3011], ["Cu", "4e", 0.4257, 0.6609, 0.4498], ["S", "4e", 0.0921, 0.726, 0.4984], ["S", "4e", 0.4155, 0.1173, 0.7249]], "relaxed_in": "r²SCAN", "starting_structure": "a measured one from the Crystallography Open Database"}, "ground_state": {"method": "r²SCAN", "program": "dft", "energy_above_hull_meV_per_atom": 0, "magnetic_order": "none"}, "notes_on_the_results": {"notes": ["By Löwdin's projections, Cu's d orbitals hold 9.78 electrons, and dxy + dx²−y² − (dxz + dyz)/2 − dz² is −0.02, with z along the axis of Vzz. These counts move charge from anions to cations, so they compare only between sites with like neighbours, and to about 0.03 electron. A positive imbalance makes Vzz more positive, but uneven p orbitals, which aren't counted, often outweigh it."]}, "run_times": {"this_property": ["r²SCAN single point with electric field gradients (16 atoms, 126 k-points): 8 s on 16 vCPUs (AMD EPYC).", "r²SCAN single point (16 atoms, 126 k-points): 12 s on 16 vCPUs (AMD EPYC).", "Together these used 5.3 vCPU-minutes."]}}